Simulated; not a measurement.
{"property": "XPS core-level shifts at a defect", "host": "monoclinic HfO₂", "formula": "HfO2", "space_group": "P2_1/c", "defect": "La on a site of Hf next to an interstitial H", "symbol": "La_Hf–H_i(0)", "charge": 0, "series": ["Core-level shifts of the host's atoms around a guest on a site of Hf next to an interstitial H in monoclinic HfO₂"], "method": "Every value is calculated by DFT, and not measured, in the plane-wave PAW program VASP 6.6.1. The cell has 144 sites, on a lattice from r²SCAN in our DFT code, with one mean-value k-point, a cutoff of 410 eV and the PAW files H, Hf_sv_GW, La and O. The start is the lowest state of this charge in an earlier search of many sites, shapes and spins, in r²SCAN and HSE06. Its relaxation is in the meta-GGA r²SCAN, as a closed shell. That state's bonds, charges and core levels are used to choose at most three atoms, within 5.5 Å of the defect. On that structure, r²SCAN, the screened hybrid HSE06 and the GGA PBEsol give each one's binding energy as the difference of two total energies (ΔSCF), without and with a whole core hole. Its electron leaves the cell, the valence electrons relax, and the atoms and the other core electrons are held. The hole has no spin, and there is no spin–orbit coupling. Such an energy holds a constant of the PAW file, so only its shift is given, from a reference in the same supercell. Our own code aligns each cell with the perfect one by its far atoms' core levels, and takes out the potential of a charged defect's images, as Kumagai and Oba's point charges (Phys. Rev. B 89, 195205) in the crystal's calculated static permittivity. Bader charges are from critic2, with the smooth valence density summed in the whole density's basins, so they can differ from all-electron ones. The warm-ups start from neutral atoms' density, which in a charged cell draws a harmless warning from VASP's mixer (BRMIX).", "definitions": "A positive shift is to a higher binding energy. It's that between two peaks of one sample, with one Fermi level, in the limit of few defects. A defect that moves the Fermi level also moves all the peaks together, which isn't counted. A charged defect's own potential is counted, with no screening by free carriers or by a nearby defect of the other sign. The initial-state part is from the Kohn–Sham core level in the ground state, and the screening part is the rest, which is negative where the electrons screen the hole better than at the reference. The final state is the one that an SCF with a closed shell reached, and there are no satellites, widths or intensities. Few atoms lie beside a dilute defect, so a shift doesn't show that its peak could be seen. A small v is a vacancy.", "lab_check": "This method missed its lab check, whose mark was a mean miss of 25%. On 36 shifts of a host's atom with one or two known bonds changed, r²SCAN's mean miss was 0.63 eV, or 56% of the measured shifts' mean size (59% in HSE06 and 52% in PBEsol). Of the 34 that were measured at 0.3 eV or more, it gave 33 the right sign and 1 almost no shift, but it gave the smaller shift of Si–H in silicon the wrong sign. All are lines of O, C, Si, Ge or As, so no metal's line was checked, and none was measured at a lone defect in a bulk crystal. They are of the same bond at a surface, at an interface or in a film, where its strain, screening and charge differ. Our shift was too large in 13 of the 14 where our defect was charged (mostly O–H), and too small in 15 of the 22 where it was neutral. On 6 shifts between two forms of a guest, mostly in heavily doped or implanted samples, r²SCAN's mean miss was 2.55 eV (89%), with every sign right. Most of that miss is from two shifts in SiO₂ between forms of opposite charge, which it made about 2.5 times too large.", "known_error": "In our tests in r²SCAN, a cell about twice as large moved 35 shifts at 16 charged defects by a mean 0.02 eV (1.5% of their mean size) and at most 0.08, and 12 shifts at 6 neutral ones by a mean 0.04 eV (6%) and at most 0.15, at a deep defect in silicon. A cutoff of 600 eV with harder PAW files for the light elements moved 20 shifts by a mean 0.01 eV (0.7%). Like atoms' core levels in the perfect cells differ by up to 0.04 eV, and mostly by under 0.01, so a shift of under 0.1 eV means little. Searching 61 defects again, with three times the random moves, found a lower state at 7 of their 183 stable charges (4%).", "notes": ["H has no core level.", "La's own line isn't given, as charge that falls into its 4f shell splits that line.", "In our tests on a few gas molecules, this PAW file for Hf, with its frozen core, made Hf 4f shifts from the HfO₂ molecule's line about 0.3 eV (19%) larger than all-electron ΔSCF's in PySCF."], "lines": [{"line": "O 1s", "atom": "O3", "which": "an O that is bonded to H, and is on or near a site of its own, 1.0 Å from the nearest part of the defect", "neighbours_in_r²SCAN": "1 H at 0.98 Å, 2 Hf at 2.18 to 2.20 Å, 1 La at 2.50 Å and 1 O at 2.57 Å", "Bader_charge_in_r²SCAN_e": -1.34, "against": "the line of O on the same kind of site in the perfect crystal", "shift_eV": {"r²SCAN": 1.98, "HSE06": 2.01, "PBEsol": 1.8}, "shift_from_the_mean_line_of_all_its_sites_eV": {"r²SCAN": 1.73, "HSE06": 1.75, "PBEsol": 1.56}, "agreement_between_methods": "The three methods agree on the sign. They span 0.21 eV, or 11% of their mean size.", "parts_in_r²SCAN_eV": {"initial_state": 1.3, "screening": 0.68}, "alignment_and_images_included_in_r²SCAN_eV": 0.1, "reference_sites_in_r²SCAN": [{"share": 0.5, "neighbours": "4 Hf at 2.14 to 2.25 Å", "Bader_charge_e": -1.35, "shift_from_the_mean_eV": 0.24}, {"is_this_atom's": true, "share": 0.5, "neighbours": "3 Hf at 2.04 to 2.14 Å", "Bader_charge_e": -1.29, "shift_from_the_mean_eV": -0.24}]}, {"line": "O 1s", "atom": "O5", "which": "of the O at and around the defect, the one with the largest negative initial-state shift, which is on or near a site of its own, 2.2 Å from the nearest part of the defect", "neighbours_in_r²SCAN": "2 Hf at 1.98 to 2.10 Å and 1 La at 2.24 Å", "Bader_charge_in_r²SCAN_e": -1.29, "against": "the line of O on the same kind of site in the perfect crystal", "shift_eV": {"r²SCAN": -0.37, "HSE06": -0.38, "PBEsol": -0.35}, "shift_from_the_mean_line_of_all_its_sites_eV": {"r²SCAN": -0.62, "HSE06": -0.64, "PBEsol": -0.59}, "agreement_between_methods": "The three methods agree on the sign. They span 0.03 eV, or 8% of their mean size.", "parts_in_r²SCAN_eV": {"initial_state": -0.35, "screening": -0.02}, "alignment_and_images_included_in_r²SCAN_eV": 0.1, "reference_sites_in_r²SCAN": [{"share": 0.5, "neighbours": "4 Hf at 2.14 to 2.25 Å", "Bader_charge_e": -1.35, "shift_from_the_mean_eV": 0.24}, {"is_this_atom's": true, "share": 0.5, "neighbours": "3 Hf at 2.04 to 2.14 Å", "Bader_charge_e": -1.29, "shift_from_the_mean_eV": -0.24}]}, {"line": "Hf 4f", "atom": "Hf14", "which": "of the Hf at and around the defect, the one with the largest initial-state shift, which is on or near a site of its own, 2.7 Å from the nearest part of the defect", "neighbours_in_r²SCAN": "7 O at 2.05 to 2.18 Å", "Bader_charge_in_r²SCAN_e": 2.65, "against": "the line of Hf in the perfect crystal", "shift_eV": {"r²SCAN": 0.19, "HSE06": 0.2, "PBEsol": 0.18}, "agreement_between_methods": "The three methods agree on the sign. They span 0.02 eV, or 11% of their mean size.", "parts_in_r²SCAN_eV": {"initial_state": 0.2, "screening": -0.01}, "alignment_and_images_included_in_r²SCAN_eV": 0.1, "reference_sites_in_r²SCAN": [{"neighbours": "7 O at 2.04 to 2.25 Å", "Bader_charge_e": 2.65}]}], "structure_in_r²SCAN": {"shape": "One La lies on a 7-fold site of Hf, with 7 O at 2.24 to 2.50 Å and 1 H at 2.80 Å. One H lies between the sites, with 1 O at 0.98 Å. Those two atoms are 2.80 Å apart.", "largest_force_eV_per_Å": 0.02, "triplet_above_the_closed_shell_at_this_structure_and_k_point_eV": 4.72, "nearest_and_most_shifted_atoms": {"columns": "atom, x, y and z (Å from the defect's middle), Bader charge (e), and initial-state shift (eV; Hf 4f and O 1s) from its own site in the perfect crystal, or for one of the defect's own atoms from its reference", "rows": ["La1 -0.156 -0.092 -1.388 +2.14 –", "H2 0.156 0.093 1.388 +0.63 –", "O3 0.511 -0.706 0.942 -1.34 +1.30", "O4 1.062 1.712 1.605 -1.32 +0.13", "O5 0.964 -1.931 -2.008 -1.29 -0.35", "O6 1.774 0.936 -0.901 -1.29 -0.23", "O7 -1.014 1.429 -2.862 -1.34 -0.18", "Hf8 2.461 0.306 0.925 +2.62 +0.08", "O9 -1.419 1.470 -0.028 -1.34 -0.13", "O10 -1.436 -1.318 -3.048 -1.35 -0.27", "O11 -1.851 -1.406 -0.195 -1.35 -0.21", "O12 -1.716 1.258 2.537 -1.36 -0.01", "O13 0.020 -1.774 3.299 -1.30 -0.05", "Hf14 -0.742 -2.432 1.378 +2.65 +0.20", "Hf15 -0.668 2.864 1.328 +2.64 -0.04", "Hf16 -1.112 -0.206 3.972 +2.64 -0.06", "O17 3.421 1.303 2.525 -1.34 +0.21", "O18 -3.285 1.716 -3.632 -1.29 -0.21", "O19 -1.743 -3.903 2.524 -1.34 +0.26"]}, "primitive_cell_Å": ["5.1136 0.0000 -0.0068", "0.0000 5.1816 0.0000", "-0.8647 0.0000 5.2237"], "supercell_matrix": [[-1, 2, -1], [1, 2, 1], [2, -1, -1]], "nearest_image_Å": 12.4}, "run_times": ["r²SCAN relaxation in VASP, with core levels and a triplet's single point (145 atoms): 1,606 s on 16 vCPUs (AMD EPYC).", "r²SCAN relaxation of the perfect cell in VASP, with core levels and Bader charges (144 atoms): 341 s on 16 vCPUs (AMD EPYC).", "r²SCAN single point in VASP, and its Bader charges in critic2, 2 runs (144 to 145 atoms): 246 to 274 s each on 16 vCPUs (AMD EPYC).", "r²SCAN single points without a core hole and with each, in VASP, from a semilocal warm-up, 3 runs (144 to 145 atoms): 580 to 1,976 s each on 16 vCPUs (AMD EPYC).", "HSE06 single point without a core hole, in VASP, from a semilocal warm-up, 2 runs (144 to 145 atoms): 1,096 to 2,124 s each on 16 vCPUs (Intel Xeon).", "HSE06 single point with a core hole, in VASP, from a semilocal warm-up, 6 runs (144 to 145 atoms): 1,254 to 1,860 s each on 16 vCPUs (AMD EPYC, Intel Xeon).", "PBEsol single points without a core hole and with each, in VASP, from a semilocal warm-up, 3 runs (144 to 145 atoms): 370 to 574 s each on 16 vCPUs (AMD EPYC, Intel Xeon).", "PBEsol single point without a core hole, in VASP, from a semilocal warm-up (144 atoms): 222 s on 16 vCPUs (AMD EPYC)."]}